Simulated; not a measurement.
{"formula": "C7H8KNO3", "space_group": "P2_1/c", "property": "one free layer's structure and bands, and the energy to peel it off the crystal", "method": {"name": "r²SCAN+rVV10, with HSE06 for the gap that is marked so", "program": "dft", "known_error": "In our tests its exfoliation energies lay within the wide scatter of measurements for three crystals and 35% under the one measurement for a fourth, the gaps of 11 monolayers were on average a fifth narrower than tunnelling spectra give on a substrate (which itself narrows them), and the ionisation energies of three dichalcogenides were within 0.15 eV of the usual values on a substrate, so that with the narrow gaps their affinities came out 0.4 to 0.6 eV too large, while wide-gap BN's ionisation energy was 1.5 eV too small. Those tests were all without HSE06."}, "notes": ["X lies along the layer's a, and Y along its b.", "The layer's values leave out spin–orbit coupling.", "The shortest contact between the crystal's layers is H–H.", "The layer was relaxed with about 14 Å of vacuum between its images, keeping its symmetry, and wasn't tested for distortions or unstable vibrations. Its cell is converged to about 0.3% by its stress, with any steps made between relaxations in fixed cells.", "The space group and the ground state are the bulk crystal's, as are the sizes of the errors in the later notes, though their warnings about the method hold for the layer too.", "The remaining notes are on the crystal's structure and ground state.", "The gap in r²SCAN+rVV10 is typically 20 to 30% too narrow, by our tests."], "caution": "Some of these results are doubtful; see the notes after them.", "structure": {"free_layer": {"layer_group_in_its_standard_setting": "p2_1/b11", "cell": {"a": 7.266, "b": 7.508, "gamma": 90.0}, "columns": ["element", "x", "y", "height_Å"], "atoms": [["K", 0.4349, 0.2459, -0.268], ["K", 0.9349, 0.2541, -0.268], ["K", 0.0651, 0.7459, 0.268], ["K", 0.5651, 0.7541, 0.268], ["C", 0.3616, 0.0106, -6.365], ["C", 0.8616, 0.4894, -6.365], ["C", 0.2207, 0.1039, -5.747], ["C", 0.7207, 0.3961, -5.747], ["C", 0.4652, 0.8865, -5.651], ["C", 0.9652, 0.6135, -5.651], ["C", 0.1794, 0.0773, -4.388], ["C", 0.6794, 0.4227, -4.388], ["C", 0.4228, 0.8576, -4.318], ["C", 0.9228, 0.6424, -4.318], ["C", 0.2833, 0.951, -3.661], ["C", 0.7833, 0.549, -3.661], ["C", 0.2534, 0.9141, -2.202], ["C", 0.7534, 0.5859, -2.202], ["C", 0.2466, 0.4141, 2.202], ["C", 0.7466, 0.0859, 2.202], ["C", 0.2167, 0.451, 3.661], ["C", 0.7167, 0.049, 3.661], ["C", 0.0772, 0.3576, 4.318], ["C", 0.5772, 0.1424, 4.318], ["C", 0.3206, 0.5773, 4.388], ["C", 0.8206, 0.9227, 4.388], ["C", 0.0348, 0.3865, 5.651], ["C", 0.5348, 0.1135, 5.651], ["C", 0.2793, 0.6039, 5.747], ["C", 0.7793, 0.8961, 5.747], ["C", 0.1384, 0.5106, 6.365], ["C", 0.6384, 0.9894, 6.365], ["O", 0.1975, 0.4352, -1.848], ["O", 0.6975, 0.0648, -1.848], ["O", 0.3202, 0.7712, -1.735], ["O", 0.8202, 0.7288, -1.735], ["O", 0.1671, 0.0264, -1.502], ["O", 0.6671, 0.4736, -1.502], ["O", 0.3329, 0.5264, 1.502], ["O", 0.8329, 0.9736, 1.502], ["O", 0.1798, 0.2712, 1.735], ["O", 0.6798, 0.2288, 1.735], ["O", 0.3025, 0.9352, 1.848], ["O", 0.8025, 0.5648, 1.848], ["N", 0.0434, 0.1795, -3.804], ["N", 0.5434, 0.3205, -3.804], ["N", 0.4566, 0.6795, 3.804], ["N", 0.9566, 0.8205, 3.804], ["H", 0.3902, 0.0349, -7.414], ["H", 0.8902, 0.4651, -7.414], ["H", 0.14, 0.2004, -6.303], ["H", 0.64, 0.2996, -6.303], ["H", 0.0761, 0.6869, -6.121], ["H", 0.5761, 0.8131, -6.121], ["H", 0.4491, 0.2705, -4.447], ["H", 0.9491, 0.2295, -4.447], ["H", 0.4995, 0.7611, -3.739], ["H", 0.9995, 0.7389, -3.739], ["H", 0.4898, 0.3725, -2.955], ["H", 0.9898, 0.1275, -2.955], ["H", 0.1502, 0.3837, -2.673], ["H", 0.6502, 0.1163, -2.673], ["H", 0.2374, 0.5576, -2.034], ["H", 0.7374, 0.9424, -2.034], ["H", 0.2626, 0.0576, 2.034], ["H", 0.7626, 0.4424, 2.034], ["H", 0.3498, 0.8837, 2.673], ["H", 0.8498, 0.6163, 2.673], ["H", 0.0102, 0.8725, 2.955], ["H", 0.5102, 0.6275, 2.955], ["H", 0.0005, 0.2611, 3.739], ["H", 0.5005, 0.2389, 3.739], ["H", 0.0509, 0.7705, 4.447], ["H", 0.5509, 0.7295, 4.447], ["H", 0.4239, 0.1869, 6.121], ["H", 0.9239, 0.3131, 6.121], ["H", 0.36, 0.7004, 6.303], ["H", 0.86, 0.7996, 6.303], ["H", 0.1098, 0.5349, 7.414], ["H", 0.6098, 0.9651, 7.414]], "relaxed_in": "r²SCAN+rVV10"}, "bulk_crystal": {"cell": {"a": 14.582, "b": 7.457, "c": 7.298, "beta": 96.78}, "sites": [["K", "4e", 0.0197, 0.2449, 0.0711], ["C", "4e", 0.1516, 0.5852, 0.7824], ["C", "4e", 0.2523, 0.5511, 0.7727], ["C", "4e", 0.2957, 0.6479, 0.6437], ["C", "4e", 0.3046, 0.075, 0.3857], ["C", "4e", 0.3877, 0.6225, 0.62], ["C", "4e", 0.3984, 0.0981, 0.3632], ["C", "4e", 0.4393, 0.4984, 0.7323], ["O", "4e", 0.1053, 0.0276, 0.3618], ["O", "4e", 0.1173, 0.7265, 0.7062], ["O", "4e", 0.1285, 0.0643, 0.8316], ["N", "4e", 0.2665, 0.1799, 0.513], ["H", "4e", 0.1402, 0.5588, 0.2926], ["H", "4e", 0.1864, 0.1143, 0.8899], ["H", "4e", 0.2075, 0.1305, 0.554], ["H", "4e", 0.2541, 0.7442, 0.5598], ["H", "4e", 0.312, 0.2307, 0.6152], ["H", "4e", 0.418, 0.699, 0.5161], ["H", "4e", 0.4385, 0.1935, 0.4519], ["H", "4e", 0.4881, 0.5231, 0.2807]], "relaxed_in": "r²SCAN+rVV10", "starting_structure": "a measured one from the Crystallography Open Database"}}, "values": {"exfoliation_energy_meV_per_Å2": 13.5, "exfoliation_energy_meV_per_atom": 9, "layer_band_gap_eV": 3.56, "layer_gap_is_direct": true, "layer_valence_top_at": "Y", "layer_conduction_bottom_at": "Y", "layer_band_gap_hse06_eV": 4.33, "layer_ionisation_energy_eV": 4.97, "layer_electron_affinity_eV": 1.41, "layer_magnetic_order": "none", "layer_thickness_between_outermost_nuclei_Å": 14.83, "layer_strain_when_freed_percent": {"least": -0.4, "greatest": 0.7}, "layer_spacing_in_the_crystal_Å": 14.48, "shortest_contact_between_layers_Å": 2.23}, "ground_state": {"method": "r²SCAN+rVV10", "program": "dft", "energy_above_hull_meV_per_atom": 109, "magnetic_order": "none"}, "notes_on_the_results": {"notes": ["Where the edges lie is less sure than the gap, since other valleys may come close.", "In HSE06, by the DFT code, at the same positions and without spin–orbit coupling, the layer's gap is 4.33 eV, direct or nearly so. The crystal's gap in HSE06 is 4.19 eV."]}, "run_times": {"this_property": ["r²SCAN+rVV10 single point, 8 runs (80 atoms): from 14 s (24 k-points) to 18 s (12 k-points, cell with vacuum) on 16 vCPUs (AMD EPYC), summing to 2.0 min.", "r²SCAN+rVV10 relaxation in a fixed cell, 6 runs (80 atoms): from 34 s (24 k-points, 9 steps) to 73 s (12 k-points, cell with vacuum, 12 steps) on 16 vCPUs (AMD EPYC), summing to 4.8 min.", "r²SCAN+rVV10 single point with band energies, 2 runs (80 atoms, 12 k-points, cell with vacuum): 32 s (bands at 20 k-points) and 35 s (bands at 26 k-points) on 16 vCPUs (AMD EPYC).", "HSE06 single point with band energies, 2 runs (80 atoms, bands at 2 k-points): 27 s (8 k-points) and 52 s (9 k-points, cell with vacuum) on 32 vCPUs (AMD EPYC).", "Together these used 2.8 vCPU-hours."]}}